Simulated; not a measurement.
{"formula": "PtAu2F6", "space_group": "P2_1/c", "property": "effective masses", "method": {"name": "r²SCAN+rVV10 without spin–orbit coupling or phonons, as the bare bands' conductivity masses, averaged over each edge's carriers at 300 K", "program": "The DFT code and BoltzTraP2 26.3.1"}, "notes": ["A carrier's mass is the harmonic mean over directions.", "The distance to the next band is the least at one k-point, among the states within 0.1 eV of the edge.", "Spin–orbit coupling on its heavy atoms can change the masses markedly.", "Coordinates of k are in the reciprocal axes of the conventional cell."], "caution": "Some of these results are doubtful; see the notes after them.", "values": {"electron_mass_mₑ": 2.0, "electron_masses_by_direction_mₑ": {"along b": 1.2, "at 3° from the normal to the bc plane": 1.9, "at 3° from c": 7.1}, "electron_mass_within_layers_mₑ": 1.6, "electron_density_of_states_mass_mₑ": 3.4, "effective_density_of_conduction_states_at_300_K_per_cm3": 1.6e+20, "conduction_bottom_at": "zone-boundary point k = (0.5, 0.5, 0)", "distance_to_the_next_conduction_band_eV": 0.0, "hole_mass_mₑ": 2.2, "hole_masses_by_direction_mₑ": {"along b": 0.82, "at 23° from [101]": 8.2, "at 3° from [10−1]": 30}, "hole_mass_within_layers_mₑ": 1.5, "hole_density_of_states_mass_mₑ": 4.6, "effective_density_of_valence_states_at_300_K_per_cm3": 2.5e+20, "valence_top_at": "Γ", "distance_to_the_next_valence_band_eV": 0.0}, "structure": {"cell": {"a": 5.413, "b": 5.523, "c": 8.653, "beta": 98.77}, "sites": [["Pt", "2a", 0, 0, 0], ["Au", "4e", 0.4569, 0.1961, 0.7503], ["F", "4e", 0.0222, 0.5079, 0.7249], ["F", "4e", 0.2152, 0.2135, 0.5328], ["F", "4e", 0.3064, 0.6943, 0.5302]], "relaxed_in": "r²SCAN+rVV10", "starting_structure": "a calculated one from the Alexandria database"}, "ground_state": {"method": "r²SCAN+rVV10", "program": "dft", "energy_above_hull_meV_per_atom": 66, "magnetic_order": "none"}, "notes_on_the_results": {"notes": ["Two bands meet at the conduction bottom.", "The gap of these bands, 0.68 eV, is well under HSE06's with spin–orbit coupling, 1.52, so their edges may be other states than the real ones, or have other shapes.", "The remaining notes are on the crystal's structure and ground state.", "The crystal's relaxation moved far from the starting structure.", "In our tests on compounds of Rh, Ir, Pd, Pt or Au with oxygen or a halogen, so narrow a gap in r²SCAN+rVV10 was typically 45 to 65% narrower than HSE06's, which may itself be too wide."], "on_the_method": {"known_error": "These bands' gap is far from HSE06's, which our tests don't cover, and a light band's mass can then be off by a factor of two or more."}}, "run_times": {"this_property": ["r²SCAN+rVV10 single point with band energies, 5 runs (18 atoms, 90 k-points): from 15 s (bands at 73 k-points) to 33 s (bands at 320 k-points) on 16 vCPUs (AMD EPYC), summing to 2.0 min.", "BoltzTraP2, band interpolation and Boltzmann transport (18 atoms, 4 bands, 585 irreducible k-points): 5 s on 4 vCPUs (Intel Xeon).", "Together these used 33 vCPU-minutes."]}}